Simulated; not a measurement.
{"formula": "C26H40O2", "space_group": "P-1", "property": "electric field gradients and quadrupole couplings", "method": {"name": "r²SCAN+rVV10", "program": "dft", "known_error": "In our tests on 74 crystals, 83 quadrupole couplings of various elements lay typically 10% from the measured ones, and within 25% four times in five, though small ones can be far off."}, "notes": ["The gradients are for atoms at rest. Vzz is the tensor's principal value of largest size. A coupling is the size of eQVzz/h, for the isotope's tabulated quadrupole moment Q (Stone, IAEA, INDC(NDS)-0833, 2021). A site's number counts its element's sites in the structure's order.", "Our tests had no ²H. Where water or a CH₃, NH₃ or NH₄ group turns, a measured coupling is an average, and can be far smaller.", "The remaining notes are on the crystal's structure and ground state.", "In a crystal of molecules, the gap in r²SCAN+rVV10 was typically 35 to 45% narrower than by G₀W₀ in our tests."], "caution": "Some of these results are doubtful; see the notes after them.", "values": {"sites": {"C1": {"Vzz_1e21_V_per_m2": 4.45, "asymmetry": 0.05}, "C2": {"Vzz_1e21_V_per_m2": 0.33, "asymmetry": 0.61}, "C3": {"Vzz_1e21_V_per_m2": -0.33, "asymmetry": 0.92}, "C4": {"Vzz_1e21_V_per_m2": -0.57, "asymmetry": 0.98}, "C5": {"Vzz_1e21_V_per_m2": -0.33, "asymmetry": 0.59}, "C6": {"Vzz_1e21_V_per_m2": -3.37, "asymmetry": 0.12}, "C7": {"Vzz_1e21_V_per_m2": 1.72, "asymmetry": 0.12}, "C8": {"Vzz_1e21_V_per_m2": -0.47, "asymmetry": 0.84}, "C9": {"Vzz_1e21_V_per_m2": -0.35, "asymmetry": 0.15}, "C10": {"Vzz_1e21_V_per_m2": 2.33, "asymmetry": 0.28}, "C11": {"Vzz_1e21_V_per_m2": 2.15, "asymmetry": 0.26}, "C12": {"Vzz_1e21_V_per_m2": -0.4, "asymmetry": 0.53}, "C13": {"Vzz_1e21_V_per_m2": 2.77, "asymmetry": 0.31}, "H1": {"Vzz_1e21_V_per_m2": 2.78, "asymmetry": 0.02, "isotope": "2H", "quadrupole_coupling_size_MHz": 0.192, "highest_NQR_line_MHz": 0.145}, "H2": {"Vzz_1e21_V_per_m2": 2.74, "asymmetry": 0.02, "isotope": "2H", "quadrupole_coupling_size_MHz": 0.189, "highest_NQR_line_MHz": 0.143}, "H3": {"Vzz_1e21_V_per_m2": 2.62, "asymmetry": 0.07, "isotope": "2H", "quadrupole_coupling_size_MHz": 0.181, "highest_NQR_line_MHz": 0.139}, "H4": {"Vzz_1e21_V_per_m2": 2.6, "asymmetry": 0.06, "isotope": "2H", "quadrupole_coupling_size_MHz": 0.18, "highest_NQR_line_MHz": 0.138}, "H5": {"Vzz_1e21_V_per_m2": 2.75, "asymmetry": 0.02, "isotope": "2H", "quadrupole_coupling_size_MHz": 0.19, "highest_NQR_line_MHz": 0.143}, "H6": {"Vzz_1e21_V_per_m2": 2.79, "asymmetry": 0.03, "isotope": "2H", "quadrupole_coupling_size_MHz": 0.193, "highest_NQR_line_MHz": 0.146}, "H7": {"Vzz_1e21_V_per_m2": 2.83, "asymmetry": 0.03, "isotope": "2H", "quadrupole_coupling_size_MHz": 0.195, "highest_NQR_line_MHz": 0.148}, "H8": {"Vzz_1e21_V_per_m2": 2.71, "asymmetry": 0.01, "isotope": "2H", "quadrupole_coupling_size_MHz": 0.187, "highest_NQR_line_MHz": 0.141}, "H9": {"Vzz_1e21_V_per_m2": 2.72, "asymmetry": 0.02, "isotope": "2H", "quadrupole_coupling_size_MHz": 0.188, "highest_NQR_line_MHz": 0.142}, "H10": {"Vzz_1e21_V_per_m2": 2.93, "asymmetry": 0.09, "isotope": "2H", "quadrupole_coupling_size_MHz": 0.203, "highest_NQR_line_MHz": 0.157}, "H11": {"Vzz_1e21_V_per_m2": 2.72, "asymmetry": 0.03, "isotope": "2H", "quadrupole_coupling_size_MHz": 0.188, "highest_NQR_line_MHz": 0.142}, "H12": {"Vzz_1e21_V_per_m2": 2.71, "asymmetry": 0.03, "isotope": "2H", "quadrupole_coupling_size_MHz": 0.188, "highest_NQR_line_MHz": 0.142}, "H13": {"Vzz_1e21_V_per_m2": 2.92, "asymmetry": 0.07, "isotope": "2H", "quadrupole_coupling_size_MHz": 0.201, "highest_NQR_line_MHz": 0.154}, "H14": {"Vzz_1e21_V_per_m2": 2.69, "asymmetry": 0.02, "isotope": "2H", "quadrupole_coupling_size_MHz": 0.186, "highest_NQR_line_MHz": 0.141}, "H15": {"Vzz_1e21_V_per_m2": 2.74, "asymmetry": 0.03, "isotope": "2H", "quadrupole_coupling_size_MHz": 0.19, "highest_NQR_line_MHz": 0.143}, "H16": {"Vzz_1e21_V_per_m2": 2.7, "asymmetry": 0.02, "isotope": "2H", "quadrupole_coupling_size_MHz": 0.186, "highest_NQR_line_MHz": 0.141}, "H17": {"Vzz_1e21_V_per_m2": 2.72, "asymmetry": 0.03, "isotope": "2H", "quadrupole_coupling_size_MHz": 0.188, "highest_NQR_line_MHz": 0.143}, "H18": {"Vzz_1e21_V_per_m2": 2.7, "asymmetry": 0.02, "isotope": "2H", "quadrupole_coupling_size_MHz": 0.187, "highest_NQR_line_MHz": 0.141}, "H19": {"Vzz_1e21_V_per_m2": 2.91, "asymmetry": 0.07, "isotope": "2H", "quadrupole_coupling_size_MHz": 0.201, "highest_NQR_line_MHz": 0.154}, "H20": {"Vzz_1e21_V_per_m2": 2.71, "asymmetry": 0.02, "isotope": "2H", "quadrupole_coupling_size_MHz": 0.187, "highest_NQR_line_MHz": 0.141}, "O": {"Vzz_1e21_V_per_m2": 16.8, "asymmetry": 0.65, "Vzz_axis": "at 31° to its shortest bond (to C)", "isotope": "17O", "quadrupole_coupling_size_MHz": 10.4, "highest_NQR_line_MHz": 2.92}}}, "structure": {"cell": {"a": 7.19, "b": 8.976, "c": 9.117, "alpha": 63.9, "beta": 90.42, "gamma": 89.3}, "sites": [["C", "2i", 0.0085, 0.2495, 0.4433], ["C", "2i", 0.0392, 0.7989, 0.0149], ["C", "2i", 0.0982, 0.2737, 0.8459], ["C", "2i", 0.1458, 0.3196, 0.3062], ["C", "2i", 0.257, 0.3627, 0.8836], ["C", "2i", 0.2815, 0.8879, 0.5005], ["C", "2i", 0.2904, 0.8869, 0.3497], ["C", "2i", 0.3053, 0.4037, 0.3496], ["C", "2i", 0.3942, 0.4391, 0.7449], ["C", "2i", 0.4189, 0.9649, 0.7075], ["C", "2i", 0.4247, 0.963, 0.5535], ["C", "2i", 0.4469, 0.4751, 0.2139], ["C", "2i", 0.441, 0.9611, 0.2468], ["H", "2i", 0.029, 0.1095, 0.0965], ["H", "2i", 0.0256, 0.361, 0.7341], ["H", "2i", 0.0463, 0.6523, 0.5273], ["H", "2i", 0.074, 0.1532, 0.5541], ["H", "2i", 0.0735, 0.4088, 0.1956], ["H", "2i", 0.098, 0.7022, 0.9859], ["H", "2i", 0.1546, 0.8598, 0.0442], ["H", "2i", 0.1559, 0.1752, 0.8183], ["H", "2i", 0.2001, 0.2201, 0.2792], ["H", "2i", 0.1823, 0.8303, 0.3092], ["H", "2i", 0.1999, 0.4602, 0.913], ["H", "2i", 0.2503, 0.5035, 0.3765], ["H", "2i", 0.304, 0.9074, 0.7876], ["H", "2i", 0.331, 0.2754, 0.9944], ["H", "2i", 0.3216, 0.5287, 0.6345], ["H", "2i", 0.3748, 0.3147, 0.4621], ["H", "2i", 0.377, 0.5635, 0.1011], ["H", "2i", 0.4505, 0.3426, 0.7139], ["H", "2i", 0.4449, 0.9588, 0.1288], ["H", "2i", 0.5029, 0.3754, 0.1874], ["O", "2i", 0.142, 0.8212, 0.6073]], "relaxed_in": "r²SCAN+rVV10", "starting_structure": "a measured one from the Crystallography Open Database"}, "ground_state": {"method": "r²SCAN+rVV10", "program": "dft", "energy_above_hull_meV_per_atom": 90, "magnetic_order": "none"}, "notes_on_the_results": {"notes": ["By Löwdin's projections, O's p orbital along the axis of Vzz holds 1.26 electrons, and the two across it 1.72 each on average. These counts move charge from anions to cations, so they compare only between sites with like neighbours, and to about 0.03 electron. In our tests such counts followed large changes of a gradient, but not always those of about 10%.", "Where the asymmetry is near 1, Vzz's sign and axis say little.", "The remaining notes are on the crystal's structure and ground state.", "Its volume ends 5% smaller than in the measured structure from which it began. The calculation leaves out thermal and zero-point expansion."]}, "run_times": {"this_property": ["r²SCAN+rVV10 single point with electric field gradients (68 atoms, 80 k-points): 24 s on 16 vCPUs (AMD EPYC).", "r²SCAN+rVV10 single point (68 atoms, 80 k-points): 25 s on 16 vCPUs (AMD EPYC).", "Together these used 13 vCPU-minutes."]}}